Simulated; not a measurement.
{"formula": "Ir4Ge5", "space_group": "P-4c2", "property": "Bader charges", "method": {"name": "r²SCAN, with Bader's analysis of the density", "program": "our DFT code", "known_error": "In our tests on over 100 crystals, our DFT code's and VASP's mean charges of an element differed by 0.01 e in the median, and by about 0.3 e at most, in perchlorates, where our DFT code's match a calculation with all the electrons."}, "notes": ["A Bader charge is not an oxidation state: in a salt it's usually smaller, and in an alloy it also counts how the atoms share the space.", "Our own script averages the atoms' charges, and gives any maximum of the density on a bond between two like atoms of a non-metal or metalloid to those atoms.", "The values leave out spin–orbit coupling.", "The remaining notes are on the crystal's structure and ground state.", "The ground state's band edges weren't searched for again with spin–orbit coupling, so its gap with that may be too wide. The ground state's two gaps alone don't show whether spin–orbit coupling has inverted the bands.", "In an intermetallic compound, boride, carbide or silicide of a transition metal, the gap in r²SCAN can be too wide as well as too narrow."], "caution": "The crystal's structure or ground state is in some doubt; see the notes after the results.", "structure": {"cell": {"a": 5.643, "c": 18.365}, "sites": [["Ir", "2a", 0, 0, 0.25], ["Ir", "2c", 0, 0, 0], ["Ir", "4h", 0.5, 0.5, 0.1361], ["Ir", "4i", 0, 0.5, 0.0557], ["Ir", "4i", 0, 0.5, 0.3237], ["Ge", "4e", 0.3222, 0.3222, 0.25], ["Ge", "8j", 0.1465, 0.2252, 0.6448], ["Ge", "8j", 0.1961, 0.341, 0.4445]], "relaxed_in": "r²SCAN", "starting_structure": "a calculated one from the Materials Project"}, "values": {"mean_charges_e": {"Ir": -0.7, "Ge": 0.56}, "mean_basin_volumes_Å3": {"Ir": 19.1, "Ge": 13.9}}, "ground_state": {"method": "r²SCAN", "program": "our DFT code", "energy_above_hull_meV_per_atom": 0, "magnetic_order": "none"}, "notes_on_the_results": {"notes": ["The remaining notes are on the crystal's structure and ground state.", "Learned potentials relaxed some other structures of this formula and put them higher, and DFT didn't calculate them, so one may still be lower."]}, "run_times": {"this_property": ["Our DFT code, r²SCAN single point with Bader charges (36 atoms, 64 k-points): 52 s on 16 vCPUs (AMD EPYC)."]}}